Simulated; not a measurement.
{"formula": "SrAlTaO5", "space_group": "C2/c", "property": "spin–orbit splittings at the band edges", "method": {"name": "r²SCAN with spin–orbit coupling", "program": "dft", "known_error": "In our tests on 11 semiconductors with no atom heavier than tellurium, r²SCAN's split-off energies were typically 5% under the measured ones (in Carrier and Wei, arXiv:cond-mat/0403409), while its gaps are usually too narrow, and its spin splittings have had only one test against measurement (Sakano et al., arXiv:1205.3005)."}, "notes": ["The bands, and so the gap, were made self-consistent with spin–orbit coupling, with no atom moved.", "The crystal has an inversion, which with time reversal keeps every level twofold, so no band's spins are split.", "Coordinates of k are in the reciprocal axes of the conventional cell.", "The remaining notes are on the crystal's structure and ground state.", "In a wide-gap oxide of Ti, V, Nb, Ta, Mo or W, the gap in r²SCAN is typically 0 to 15% below the measured edge of absorption, by our tests."], "structure": {"cell": {"a": 6.876, "b": 9.124, "c": 7.438, "beta": 114.41}, "sites": [["Sr", "4e", 0, 0.3315, 0.25], ["Al", "4e", 0, 0.6861, 0.25], ["Ta", "4a", 0, 0, 0], ["O", "4e", 0, 0.0642, 0.25], ["O", "8f", 0.0937, 0.2027, 0.6068], ["O", "8f", 0.1979, 0.4357, 0.9059]], "relaxed_in": "r²SCAN", "starting_structure": "a calculated one from the Alexandria database"}, "values": {"r²SCAN_gap_without_the_coupling_eV": 4.44, "r²SCAN_gap_with_the_coupling_eV": 4.37, "valence_top_at": "near k = (0.39, 0, −0.14)", "conduction_bottom_at": "Γ", "valence_spin_splitting_meV": 0, "valence_spin_splitting_coefficient_α_eV_Å": 0, "conduction_spin_splitting_meV": 0, "conduction_spin_splitting_coefficient_α_eV_Å": 0}, "ground_state": {"method": "r²SCAN", "program": "dft", "energy_above_hull_meV_per_atom": 9, "magnetic_order": "none"}, "notes_on_the_results": {"notes": ["Without the coupling, the conduction edge at Γ has three levels within 504 meV. With it, the second pair of levels there lies 256 meV higher than the first, and the third 595 meV higher. The closest fit to one threefold level has a split-off energy of 254 meV. That doesn't count as a value, since levels so far apart may be unrelated, and fit by chance.", "Without the coupling, the valence edge isn't a threefold level that lies clear of the other bands, so it gets no split-off energy."]}, "run_times": {"this_property": ["r²SCAN+SOC single point with band energies (16 atoms, 45 k-points, with a search for the band edges over many further k-points): 17 s on 16 vCPUs (AMD EPYC)."]}}